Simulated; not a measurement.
{"formula": "LiSc2Br6", "space_group": "C2/c", "property": "magnetic ground state among collinear orders", "method": {"name": "r²SCAN+rVV10", "program": "dft", "known_error": "On insulators without a U in our tests, it told rightly whether a magnet has a net moment or is an antiferromagnet in 124 of 135, missed measured ordered moments by 0.4 μB on average, and gave an order to 9 of 22 that really have none. Its competing phases and elements may have used any of our builds. Put on one zero, their energies agreed within 0.13 meV per atom in nine of ten, but about one magnetic run in fifty ended in another state."}, "notes": ["The moments are spins alone, and a site's is that within a sphere whose radius is about 0.4 of its atom's shortest bond.", "Without a U, the gap in r²SCAN+rVV10 of a compound with moments on an open d shell can be several times too narrow."], "caution": "Some of these results are doubtful; see the notes after them.", "structure": {"cell": {"a": 13.034, "b": 11.365, "c": 6.686, "beta": 100.97}, "sites": [["Li", "4e", 0, 0.085, 0.25], ["Sc", "8f", 0.2448, 0.4016, 0.9894], ["Br", "8f", 0.117, 0.2493, 0.1125], ["Br", "8f", 0.1273, 0.0753, 0.6322], ["Br", "8f", 0.1347, 0.4207, 0.6225]], "relaxed_in": "r²SCAN+rVV10", "starting_structure": "a calculated one from the Alexandria database"}, "values": {"magnetic_order": "antiferromagnetic", "kind_of_order_is_decided_in_this_method": true, "net_moment_μB_per_formula_unit": 0.0, "site_moments_μB": {"Sc": [0.32, -0.32]}, "list_of_orders": [{"order": "the ground state's order (spins opposed in all of the Sc–Sc pairs at 4.02 Å, all at 6.57 Å, all at 6.65 Å and none at 6.69 Å)", "energy_meV_per_magnetic_atom": -2.9}, {"order": "spins opposed in all of the Sc–Sc pairs at 4.02 Å, none at 6.57 Å, all at 6.65 Å and none at 6.69 Å", "energy_meV_per_magnetic_atom": -1.7}, {"order": "spins opposed in half of the Sc–Sc pairs at 4.02 Å, half at 6.57 Å, half at 6.65 Å and all at 6.69 Å", "energy_meV_per_magnetic_atom": -1.5}, {"order": "spins opposed in none of the Sc–Sc pairs at 4.02 Å, all at 6.57 Å, none at 6.65 Å and none at 6.69 Å", "energy_meV_per_magnetic_atom": -1.3}, {"order": "parallel spins", "energy_meV_per_magnetic_atom": 0}]}, "ground_state": {"method": "r²SCAN+rVV10", "program": "dft", "energy_above_hull_meV_per_atom": 18}, "notes_on_the_results": {"notes": ["By their coarse meshes of k-points, the list's energies can be several meV off.", "Spins are parallel out to 3.45 Å, and opposed in all of the Sc–Sc pairs at 4.02 Å. The spins form alternating (001) layers, 3.3 Å apart.", "This is the lowest state found from 14 collinear starts. The list's distances and energies, per Sc, are from rougher runs with fewer k-points, on the structure relaxed from parallel spins. With the full k-points, and relaxed only where that promised a gain, this state lies 2.9 meV per Sc below parallel spins. Relaxing this order promised next to no gain, so its structure is the one to which the parallel start relaxed. The list leaves out further states, from +66 up."]}}